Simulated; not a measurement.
{"formula": "ZrW2O8", "space_group": "P-3m1", "property": "vacancy", "of": {"defect": "W vacancy", "charge": 0}, "method": {"name": "r²SCAN+rVV10 supercell, relaxed in a fixed cell", "program": "dft", "known_error": "In 25 pure metals the vacancy's energy was 0.3 eV from the measured one on average and up to 1.1 eV off, and five vacancies other than O's in compounds with a gap were 0.2 to 1.1 eV too low; no alloy or metallic compound was checked, and of magnetic compounds only two oxides, whose O vacancies were 0.3 and 0.9 eV too high."}, "notes": ["Only the neutral defect was calculated, though in a crystal with a gap a charged one may cost less.", "The values leave out spin–orbit coupling.", "The remaining notes are on the crystal's structure and ground state.", "In a wide-gap oxide of Ti, V, Nb, Ta, Mo or W, the gap in r²SCAN+rVV10 is typically 0 to 15% below the measured edge of absorption, by our tests."], "caution": "Some of these results are doubtful; see the notes after them.", "structure": {"cell": {"a": 5.955, "c": 5.417}, "sites": [["Zr", "1a", 0, 0, 0], ["W", "2d", "1/3", "2/3", 0.3132], ["O", "2d", "1/3", "2/3", 0.631], ["O", "6i", 0.1675, 0.8325, 0.2133]], "relaxed_in": "r²SCAN+rVV10", "starting_structure": "a calculated one from the Alexandria database"}, "values": {"formation_energy_with_its_atom_put_in_its_element_eV": null, "element_as": null, "change_of_net_moment_muB": null}, "ground_state": {"method": "r²SCAN+rVV10", "program": "dft", "energy_above_hull_meV_per_atom": 82, "magnetic_order": "none"}, "notes_on_the_results": {"notes": ["Those differ slightly, which adds to the error of any difference between the runs, and can by itself fail a check.", "Its energy isn't settled. Of the 30 atoms over 5.1 Å away, it moves 8 by more than the 0.5 Å that is allowed. The largest such move is O's 0.80 Å, so the supercell may be too small for it, or the crystal unstable. In a supercell of 66 atoms that repeats every 10.3 Å, the calculation gave 11.94 eV for the vacancy, against bcc W (space group Im-3m). The vacancy is set against the supercell relaxed without it, which lies 0.20 eV under the undistorted crystal. The cell's net moment changed by 2.00 μB. A lone vacancy's energy in this crystal may be very different, so nothing here counts as a value. A learned potential (PET-OMat) gave DFT its first guess. Five further starting structures for DFT had a new bond or two between the vacancy's anions, or one anion moved into the empty site. Those gave no clearly lower form.", "The remaining notes are on the crystal's structure and ground state.", "The crystal's relaxation moved far from the starting structure.", "Another structure of this formula, one built by analogy with a form of ZrMo₂O₈, in space group C2/m, lies 20 meV per atom below the crystal."]}, "run_times": {"this_property": ["The learned potential PET-OMat, relaxations of a supercell with a vacancy (65 atoms, 1 defect position): 3.4 min on 16 vCPUs (AMD EPYC).", "r²SCAN+rVV10 relaxation in a fixed cell, 12 runs (2×2×2 k-mesh): from 34 s (66 atoms, 8 steps) to 3.5 min (65 atoms, spin-polarised, 25 steps) on 16 vCPUs (AMD EPYC), summing to 18 min.", "r²SCAN+rVV10 single point, 14 runs: from 15 s (65 atoms, 2×2×2 k-mesh, spin-polarised) to 75 s (65 atoms, 3×3×3 k-mesh, spin-polarised) on 16 vCPUs, summing to 7.9 min.", "r²SCAN+rVV10 single point (11 atoms, 162 k-points): 7 s on 4 vCPUs (AMD EPYC).", "r²SCAN+rVV10 single point, 5 runs (65 atoms, 2×2×2 k-mesh, spin-polarised): 1.7 to 71 min each on 16 vCPUs (AMD EPYC), summing to 2.1 h.", "Together these used 41 vCPU-hours.", "Its runs, timed or not, include those on the perfect crystal, but not any shared ones behind its element's energy."]}}